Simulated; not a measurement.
{"material": "Fddd TiSi₂(010) on P6/mmm SrAg₅(0001)", "family": "joints between two conductors", "design": {"substrate": "SrAg5", "film": "TiSi2", "fit": 1}, "method": "One abrupt interface between two stoichiometric slabs in vacuum, at 0 K, with the film strained to the substrate. Indices are on the axes of each space group's standard setting. Each crystal was relaxed beforehand in r²SCAN+rVV10 in VASP. The learned potential PET-MAD ranked its faces and endings, and with D3 chose the arrangement, and but for magnetic metals and some other magnets set the film's thinning and inner displacements and each slab's far face, which DFT holds as they are. r²SCAN+rVV10 in our DFT code (PAW, 480 eV, dipole correction) relaxed up to 6 Å on each side of the interface, and the same atoms of each slab alone, for up to three pairs of endings. The values are those of the pair with the highest work of separation less the cost of its two cuts, which is the potential's less what the bare slabs gain in DFT.", "check_against_measurements": {"summary": "The works were compared with published values for 30 pairs. The 6 pairs of solid elements, whose values rest on estimated surface energies, were 0.27 J/m² off (root mean square), but the 24 of a metal on a carbide, nitride or boride, mostly measured as liquid drops and then raised by 28% (the median by which the solid metals' calculated surface energies exceed their liquids' measured surface tensions), were 1.3 J/m² too high on average, and their differences hardly beat predicting none (1.15 against 1.26 J/m²). The work functions of 41 faces, nearly all of elements, were 0.31 eV off, and 0.11 eV too low on average. Works between other compounds, and the distance, are unchecked. About a fifth of the library was added after this comparison: most of its magnets, ordered alloys and semimetals, every crystal of over 24 atoms, and those with Pr, Nd or a noble gas.", "properties": {"work of separation": {"bar": "missed, with an error in a change of 1.18 J/m², against a bar of 0.45 and 1.44 for predicting no change", "least_change_taken_as_resolved": "1.45 J/m²"}, "contact potential": {"bar": "missed, with an error in a change of 0.41 eV, against a bar of 0.30 and 0.82 for predicting no change", "least_change_taken_as_resolved": "0.45 eV"}}}, "warnings": ["Nothing tests how far the two crystals would react in time, or whether this interface could be grown. Other faces, endings or oxygen contents can give very different values."], "substrate": {"formula": "SrAg5", "space_group": "P6/mmm", "lattice_lengths_A": [5.697, 5.697, 4.548], "face": "(0001)", "cells_in_the_ending": 1, "outer_planes_before_relaxing": "Ag₃, SrAg₂ at 2.3 Å", "on_the_relaxed_bare_face": "each element's outermost atom lies at a depth of 0.0 Å for Ag and 2.1 Å for Sr", "bare_work_function_eV": 4.18}, "film": {"formula": "TiSi2", "space_group": "Fddd", "lattice_lengths_A": [4.777, 8.226, 8.508], "face": "(010)", "cells_in_the_ending": 1, "outer_planes_before_relaxing": "Si, Ti at 0.7 Å, Si at 1.4 Å, Si at 2.1 Å", "on_the_relaxed_bare_face": "each element's outermost atom lies at a depth of 0.0 Å for Si and 0.6 Å for Ti", "note": "The lattice lengths are the unstrained crystal's, and the bare levels the strained film's.", "bare_work_function_eV": 4.63}, "fit": "4 cells of TiSi₂(010) on 3 of SrAg₅(0001), with [10-1] along [1-100], in 84.3 Å² and 126 atoms; the film is strained by +3.3% and +0.4% in the plane and −0.1% along its normal", "values": {"work_of_separation_J_per_m2": 2.0, "shortest_distance_across_A": 2.47, "contact_potential_eV": 0.45}, "standard_errors": {"work_of_separation_J_per_m2": 0.01, "contact_potential_eV": 0.25, "shortest_distance_across_A": 0.01}, "definitions": {"work_of_separation_J_per_m2": "The energy to part the interface into two relaxed slabs, with the film still strained.", "shortest_distance_across_A": "The shortest distance between an atom of the substrate and one of the film.", "contact_potential_eV": "The film's work function less the substrate's, on the bare faces that join.", "standard_errors": "Rough allowances for tied endings, a field in a slab, charge in r²SCAN's bands or a semimetal's gap on the k-mesh. They aren't statistical, and leave out the method's own error."}, "search": ["the learned potential PET-MAD, with D3's dispersion, relaxed 32 placings of 2 pairs of endings, and has a work of separation of 2.22 J/m² for this one", "SrAg₅ ends, before relaxing and in one cell of its face, in Ag₃, SrAg₂ at 2.3 Å", "TiSi₂ ends, before relaxing and in one cell of its face, in Si, Ti at 0.7 Å, Si at 1.4 Å, Si at 2.1 Å"], "other_endings": ["in the same DFT with SrAg₅ ending in SrAg₂, Ag₃ at 2.3 Å, which ranks 0.01 J/m² behind: contact potential +0.96 eV and work of separation 1.98 J/m², with a bare work function of 3.67 eV for SrAg₅ and Si–Ag nearest across (its joined cell's furthest atom, of Si, moved 1.10 Å)", "another pair of endings ties with the first, in this ranking or in the potential's alone, so its values could have come first"], "bonding": "shortest distance across 2.47 Å (Si–Ag, the film's atom first); contacts within 1.17 times their covalent radii and 0.7 Å of both atoms' shortest: Si–Ag 15.4 per nm² at 2.47–2.83 Å, Ti–Ag 13.0 per nm² at 2.83–3.34 Å", "structure": {"cell_A": [[0.0, 9.867, 0.0], [-8.545, -4.934, 0.0], [0.0, 0.0, 38.4]], "symbols": "Sr Ag Ag Ag Ag Ag Sr Ag Ag Ag Ag Ag Sr Ag Ag Ag Ag Ag Sr Ag Ag Ag Ag Ag Sr Ag Ag Ag Ag Ag Sr Ag Ag Ag Ag Ag Sr Ag Ag Ag Ag Ag Sr Ag Ag Ag Ag Ag Sr Ag Ag Ag Ag Ag Si Ti Si Si Ti Si Si Ti Si Si Ti Si Si Ti Si Si Ti Si Si Ti Si Si Ti Si Si Ti Si Si Ti Si Si Ti Si Si Ti Si Si Ti Si Si Ti Si Si Ti Si Si Ti Si Si Ti Si Si Ti Si Si Ti Si Si Ti Si Si Ti Si Si Ti Si Si Ti Si Si Ti Si", "substrate_atoms": 54, "positions_from_the_learned_potential_A": [[-5.7, 0.0, 7.27], [-5.7, 3.29, 7.03], [-2.85, 1.65, 7.04], [-7.12, 2.47, 9.35], [-5.7, 4.93, 9.35], [-4.27, 2.47, 9.35], [-5.7, 0.0, 11.63], [-5.7, 3.29, 11.63], [-2.85, 1.64, 11.63], [-7.11, 2.46, 13.97], [-5.7, 4.93, 13.88], [-4.27, 2.47, 13.9], [-5.67, 0.02, 16.2], [-5.57, 3.4, 16.19], [-2.78, 1.86, 16.16], [-7.15, 2.38, 18.2], [-5.86, 4.85, 18.72], [-4.32, 2.32, 18.51], [-8.54, -4.93, 7.27], [-0.0, 3.29, 7.03], [-5.7, -3.28, 7.04], [-1.42, 2.47, 9.35], [-0.0, 4.93, 9.35], [-7.12, -2.47, 9.35], [0.0, 0.0, 11.63], [-0.0, 3.29, 11.63], [-5.7, -3.29, 11.63], [-1.42, 2.46, 13.84], [-8.54, -0.01, 13.87], [-7.12, -2.47, 13.95], [-8.54, 4.9, 16.26], [-0.15, 3.31, 16.14], [-5.6, 6.47, 16.18], [-1.45, 2.42, 18.7], [-8.54, 0.04, 18.42], [-7.12, -2.5, 18.22], [-2.85, 4.94, 7.27], [-2.85, -1.64, 7.03], [-8.55, 1.65, 7.04], [-4.27, -2.47, 9.35], [-2.85, -0.0, 9.35], [-1.42, 7.4, 9.35], [-2.85, 4.93, 11.63], [-2.85, 8.22, 11.63], [-0.0, 6.58, 11.63], [-4.28, -2.47, 13.9], [-2.85, 0.0, 13.97], [-1.41, 7.41, 13.85], [-2.9, 4.95, 16.9], [-2.79, 8.03, 16.15], [-0.18, 6.51, 16.13], [-4.34, -2.17, 18.47], [-2.69, 0.01, 18.15], [-1.46, 7.38, 18.75], [-6.29, -3.35, 31.37], [-8.07, 3.49, 30.77], [-8.17, -3.89, 29.97], [-5.95, 4.75, 29.63], [-5.96, -2.63, 28.8], [-8.11, 3.52, 28.05], [-8.1, -3.88, 27.47], [-5.96, 4.76, 26.79], [-5.96, -2.64, 26.07], [-8.1, 3.52, 25.44], [-8.1, -3.87, 24.71], [-5.96, 4.75, 24.04], [-5.96, -2.65, 23.48], [-8.09, 3.53, 22.71], [-3.79, -1.43, 21.97], [-5.96, 4.77, 21.49], [-5.89, -2.64, 20.78], [-8.05, 3.8, 20.1], [-6.29, 1.58, 31.37], [-8.07, -1.44, 30.77], [-8.17, 1.05, 29.97], [-5.95, -0.18, 29.63], [-5.96, 2.31, 28.8], [-8.11, -1.42, 28.05], [-8.1, 1.06, 27.47], [-5.96, -0.17, 26.79], [-5.96, 2.29, 26.07], [-8.1, -1.41, 25.44], [-8.1, 1.06, 24.72], [-5.95, -0.17, 24.08], [-5.96, 2.29, 23.47], [-8.11, -1.41, 22.78], [-3.83, 3.52, 21.86], [-6.11, -0.18, 21.61], [-6.0, 2.29, 20.78], [-8.11, -1.56, 20.28], [-2.02, -0.89, 31.37], [-3.8, 5.96, 30.77], [-3.9, -1.42, 29.97], [-1.68, 7.22, 29.63], [-1.69, -0.16, 28.8], [-3.84, 5.98, 28.05], [-3.82, -1.41, 27.47], [-1.69, 7.23, 26.79], [-1.69, -0.18, 26.07], [-3.82, 5.99, 25.44], [-3.82, -1.41, 24.73], [-1.69, 7.23, 24.01], [-1.69, -0.17, 23.45], [-3.83, 5.99, 22.7], [-8.1, -3.87, 21.83], [-1.69, 7.23, 21.38], [-1.74, -0.16, 20.75], [-3.82, 5.75, 20.08], [-2.02, 4.05, 31.37], [-3.8, 1.03, 30.77], [-3.9, 3.51, 29.97], [-1.68, 2.29, 29.63], [-1.69, 4.77, 28.8], [-3.84, 1.05, 28.05], [-3.82, 3.52, 27.47], [-1.69, 2.29, 26.79], [-1.69, 4.76, 26.07], [-3.82, 1.06, 25.44], [-3.83, 3.52, 24.71], [-1.7, 2.29, 24.01], [-1.71, 4.76, 23.46], [-3.83, 1.07, 22.67], [-8.14, 1.07, 21.9], [-1.72, 2.29, 21.4], [-1.66, 4.75, 20.75], [-4.36, 0.19, 20.09]], "relaxed_positions_A": [[-5.7, 0.0, 7.27], [-5.7, 3.29, 7.03], [-2.85, 1.65, 7.04], [-7.12, 2.47, 9.35], [-5.7, 4.93, 9.35], [-4.27, 2.47, 9.35], [-5.7, 0.0, 11.63], [-5.7, 3.29, 11.63], [-2.85, 1.64, 11.63], [-7.11, 2.47, 13.97], [-5.7, 4.94, 13.87], [-4.27, 2.46, 13.9], [-5.68, 0.03, 16.24], [-5.58, 3.44, 16.18], [-2.75, 1.87, 16.16], [-7.14, 2.41, 18.2], [-5.85, 4.87, 18.74], [-4.33, 2.4, 18.46], [-8.54, -4.93, 7.27], [-0.0, 3.29, 7.03], [-5.7, -3.28, 7.04], [-1.42, 2.47, 9.35], [-0.0, 4.93, 9.35], [-7.12, -2.47, 9.35], [0.0, 0.0, 11.63], [0.0, 3.29, 11.63], [-5.7, -3.29, 11.63], [-1.41, 2.45, 13.84], [-8.55, -0.0, 13.87], [-7.12, -2.46, 13.96], [-8.55, 4.89, 16.38], [-0.18, 3.32, 16.16], [-5.63, 6.48, 16.18], [-1.46, 2.41, 18.72], [-8.54, 0.08, 18.42], [-7.13, -2.5, 18.23], [-2.85, 4.94, 7.27], [-2.85, -1.64, 7.03], [-8.55, 1.65, 7.04], [-4.27, -2.47, 9.35], [-2.85, -0.0, 9.35], [-1.42, 7.4, 9.35], [-2.85, 4.93, 11.63], [-2.85, 8.22, 11.63], [0.0, 6.58, 11.63], [-4.28, -2.46, 13.9], [-2.83, 0.01, 13.97], [-1.41, 7.42, 13.85], [-2.91, 4.99, 16.91], [-2.81, 8.06, 16.14], [-0.17, 6.51, 16.13], [-4.34, -2.2, 18.47], [-2.76, 0.01, 18.16], [-1.46, 7.42, 18.72], [-6.3, -3.38, 31.46], [-8.08, 3.47, 30.87], [-8.18, -3.91, 30.07], [-5.96, 4.73, 29.73], [-5.97, -2.65, 28.9], [-8.12, 3.49, 28.15], [-8.1, -3.9, 27.56], [-5.97, 4.73, 26.89], [-5.97, -2.67, 26.17], [-8.1, 3.5, 25.54], [-8.1, -3.9, 24.76], [-5.97, 4.73, 24.11], [-5.96, -2.68, 23.53], [-8.1, 3.49, 22.77], [-3.8, -1.44, 22.01], [-5.94, 4.74, 21.47], [-5.92, -2.68, 20.82], [-8.06, 3.78, 20.13], [-6.3, 1.55, 31.46], [-8.08, -1.47, 30.87], [-8.18, 1.02, 30.07], [-5.96, -0.21, 29.73], [-5.97, 2.28, 28.9], [-8.12, -1.44, 28.15], [-8.1, 1.03, 27.56], [-5.97, -0.2, 26.89], [-5.97, 2.26, 26.17], [-8.1, -1.44, 25.54], [-8.11, 1.03, 24.78], [-5.96, -0.2, 24.11], [-5.97, 2.26, 23.53], [-8.12, -1.45, 22.83], [-3.83, 3.5, 21.96], [-6.07, -0.23, 21.55], [-6.01, 2.27, 20.82], [-8.11, -1.5, 20.28], [-2.02, -0.91, 31.46], [-3.8, 5.93, 30.87], [-3.91, -1.45, 30.07], [-1.69, 7.19, 29.73], [-1.7, -0.19, 28.9], [-3.84, 5.96, 28.15], [-3.83, -1.44, 27.56], [-1.7, 7.2, 26.89], [-1.69, -0.2, 26.17], [-3.83, 5.97, 25.54], [-3.83, -1.43, 24.78], [-1.7, 7.2, 24.09], [-1.7, -0.2, 23.5], [-3.83, 5.97, 22.77], [-8.09, -3.9, 21.93], [-1.69, 7.2, 21.38], [-1.72, -0.19, 20.79], [-3.79, 5.8, 20.13], [-2.02, 4.02, 31.46], [-3.8, 1.0, 30.87], [-3.91, 3.49, 30.07], [-1.69, 2.26, 29.73], [-1.7, 4.75, 28.9], [-3.84, 1.02, 28.15], [-3.83, 3.5, 27.56], [-1.7, 2.27, 26.89], [-1.69, 4.73, 26.17], [-3.83, 1.03, 25.54], [-3.84, 3.5, 24.77], [-1.7, 2.26, 24.1], [-1.71, 4.73, 23.52], [-3.83, 1.05, 22.77], [-8.14, 1.03, 22.0], [-1.7, 2.26, 21.44], [-1.68, 4.72, 20.83], [-4.21, 0.48, 20.19]], "largest_force_eV_per_A": 0.066}, "run_times": ["structure search with the learned potential PET-MAD and D3 (126 atoms): 214 s on 16 vCPUs (AMD EPYC).", "r²SCAN+rVV10 relaxation of a slab in our DFT code, 5 runs (54 to 126 atoms): 39 to 388 s each on 16 vCPUs (AMD EPYC).", "r²SCAN+rVV10 single point of a slab in our DFT code, 5 runs (54 to 126 atoms): 42 to 309 s each on 16 vCPUs (AMD EPYC, Intel Xeon)."]}